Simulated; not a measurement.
{"formula": "ScHf2Ru3", "space_group": "P-3m1", "property": "relaxed structure and formation energy", "method": {"name": "r²SCAN", "program": "dft", "known_error": "On alloys and other crystals with few anions or none in our tests, it missed measured formation enthalpies by 0.05 eV per atom and volumes by 1.5% on average. Its competing phases and elements may have used any of our builds. Put on one zero, their energies agreed within 0.13 meV per atom in nine of ten, but about one magnetic run in fifty ended in another state."}, "notes": ["A learned potential took the relaxation's first steps, and DFT finished it. No distortion of lower symmetry was looked for, except any that an order of spins or orbitals brings, so the crystal may be unstable against one.", "The values with spin–orbit coupling rest on a further run, with no atom moved. All the others leave it out.", "The hull is built from a list of measured and predicted phases of these elements, in the same method. Most of those were relaxed by a learned potential and then loosely by DFT, which in a few left the potential's cell as it was.", "In our tests the cohesive energies of 22 transition metals missed by 0.4 eV per atom on average, and a compound carries its elements' errors in proportion.", "The states at the Fermi level are averaged over about 0.1 eV.", "A label such as Hf1 counts that element's sites, in the structure's order.", "The formation energy is relative to hcp Sc (ferromagnetic in r²SCAN, unlike the real metal; the moments lower that metal by about 40 meV per Sc atom), hcp Hf and hcp Ru."], "values": {"formation_energy_eV_per_atom": -0.817, "energy_above_hull_meV_per_atom": 0, "cohesive_energy_eV_per_atom": 6.76, "band_gap_eV": 0.0, "states_at_fermi_level_per_eV_per_atom": 0.27, "unenhanced_sommerfeld_coefficient_mJ_per_K2_per_mol_of_atoms": 0.63, "density_g_per_cm3": 11.73, "volume_Å3_per_atom": 16.63, "magnetic_order": "none", "formation_energy_with_spin_orbit_eV_per_atom": -0.822, "band_gap_with_spin_orbit_eV": 0.0, "states_at_fermi_level_with_spin_orbit_per_eV_per_atom": 0.27, "dimensions_of_bonding": 3, "is_polar": false, "nearest_neighbours_Å": {"Hf–Ru": 2.75, "Sc–Ru": 2.77}, "neighbours": {"Sc": "8 Ru at 2.77 to 2.82 Å and 6 Hf (3 at 3.20 and 3 at 3.21 Å)", "Hf1": "8 Ru (6 at 2.79 and 2 at 2.81 Å) and 6 Sc at 3.21 Å", "Hf2": "8 Ru (2 at 2.76 and 6 at 2.78 Å) and 6 Hf at 3.24 Å", "Hf3": "8 Ru at 2.75 to 2.81 Å, 3 Sc at 3.20 Å and 3 Hf at 3.24 Å", "Ru1": "5 Hf (1 at 2.76, 3 at 2.77 and 1 at 2.81 Å), 3 Sc at 2.80 Å and 6 Ru (3 at 3.21 and 3 at 3.23 Å)", "Ru2": "7 Hf (3 at 2.78, 1 at 2.80 and 3 at 2.81 Å), 1 Sc at 2.82 Å and 6 Ru (3 at 3.19 and 3 at 3.21 Å)", "Ru3": "4 Hf (1 at 2.75 and 3 at 2.79 Å), 4 Sc (1 at 2.77 and 3 at 2.78 Å) and 6 Ru (3 at 3.22 and 3 at 3.23 Å)"}, "lowest_mixture_of_other_formulas": [{"formula": "ScHf3Ru4", "space_group": "Pmmm", "share_of_atoms": 0.667, "formation_energy_eV_per_atom": -0.836, "structure_is_from": "Alexandria"}, {"formula": "ScHfRu2", "space_group": "Fm-3m", "share_of_atoms": 0.333, "formation_energy_eV_per_atom": -0.764, "structure_is_from": "the Materials Project"}], "energy_above_that_mixture_meV_per_atom": -6}, "structure": {"cell": {"a": 4.549, "c": 11.14}, "sites": [["Sc", "2d", "1/3", "2/3", 0.1653], ["Hf", "1a", 0, 0, 0], ["Hf", "1b", 0, 0, 0.5], ["Hf", "2d", "1/3", "2/3", 0.6699], ["Ru", "2c", 0, 0, 0.2523], ["Ru", "2d", "1/3", "2/3", 0.4187], ["Ru", "2d", "1/3", "2/3", 0.9165]], "relaxed_in": "r²SCAN", "before_relaxation": {"source": "a guess, made by putting other elements into another crystal's structure, and relaxing or resizing it with learned potentials", "space_group": "P-3m1", "cell": {"a": 4.559, "c": 11.159}, "sites": [["Sc", "2d", "1/3", "2/3", 0.1645], ["Hf", "1a", 0, 0, 0], ["Hf", "1b", 0, 0, 0.5], ["Hf", "2d", "1/3", "2/3", 0.6728], ["Ru", "2c", 0, 0, 0.2525], ["Ru", "2d", "1/3", "2/3", 0.4192], ["Ru", "2d", "1/3", "2/3", 0.9167]]}}, "notes_on_the_results": {"notes": ["Another structure of this formula, one from OQMD in space group P4/mmm, lies 5 meV per atom above the crystal, which counts as a tie, and has nearly the same volume.", "The relaxed crystal is itself among the listed phases, one built by analogy with a form of ScZr₂Ru₃.", "No lower state came from starting with parallel spins.", "Its electrons could fill whole bands, but these overlap the next by at least 1.62 eV."]}, "run_times": {"relaxation_and_ground_state": ["The learned potential PET-MAD, first guess at the structure, which DFT may not use (12 atoms): 12 s on 4 vCPUs (Intel Xeon).", "r²SCAN single point, 5 runs (12 atoms): from 16 s (243 k-points, light settings) to 32 s (243 k-points, spin-polarised, light settings) on 4 vCPUs, summing to 1.9 min.", "r²SCAN relaxation (12 atoms, 243 k-points, 5 steps): 10 s on 16 vCPUs (Intel Xeon).", "r²SCAN single point with band energies (12 atoms, 243 k-points, bands at 139 k-points): 12 s on 16 vCPUs (Intel Xeon).", "r²SCAN single point with density of states (12 atoms, 144 k-points, 1,152-point k-mesh for the density of states): 10 s on 16 vCPUs (Intel Xeon).", "r²SCAN+SOC single point with density of states (12 atoms, 144 k-points, 1,152-point k-mesh for the density of states): 50 s on 16 vCPUs (Intel Xeon).", "Together these used 30 vCPU-minutes."]}}